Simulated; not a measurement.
{"formula": "Cu3Zn5", "space_group": "Cmmm", "property": "relaxed structure and formation energy", "method": {"name": "r²SCAN", "program": "dft", "known_error": "On alloys and other crystals with few anions or none in our tests, it missed measured formation enthalpies by 0.05 eV per atom and volumes by 1.5% on average. Its competing phases and elements may have used any of our builds. Put on one zero, their energies agreed within 0.13 meV per atom in nine of ten, but about one magnetic run in fifty ended in another state."}, "notes": ["A learned potential took the relaxation's first steps, and DFT finished it. No distortion of lower symmetry was looked for, except any that an order of spins or orbitals brings, so the crystal may be unstable against one.", "The hull is built from a list of measured and predicted phases of these elements, in the same method. Most of those were relaxed by a learned potential and then loosely by DFT, which in a few left the potential's cell as it was.", "In our tests the cohesive energies of 22 transition metals missed by 0.4 eV per atom on average, and a compound carries its elements' errors in proportion.", "The states at the Fermi level are averaged over about 0.1 eV.", "A label such as Cu1 counts that element's sites, in the structure's order.", "The formation energy is relative to fcc Cu and hcp Zn."], "caution": "Some of these results are doubtful; see the notes after them.", "values": {"formation_energy_eV_per_atom": -0.081, "energy_above_hull_meV_per_atom": 43, "cohesive_energy_eV_per_atom": 2.46, "band_gap_eV": 0.0, "states_at_fermi_level_per_eV_per_atom": 0.21, "unenhanced_sommerfeld_coefficient_mJ_per_K2_per_mol_of_atoms": 0.48, "density_g_per_cm3": 8.41, "volume_Å3_per_atom": 12.77, "magnetic_order": "none", "dimensions_of_bonding": 3, "is_polar": false, "nearest_neighbours_Å": {"Cu–Zn": 2.51, "Zn–Zn": 2.55}, "neighbours": {"Cu1": "10 Zn (4 at 2.51, 4 at 2.55 and 2 at 2.95 Å) and 4 Cu at 2.97 Å", "Cu2": "10 Zn (8 at 2.54 to 2.56 and 2 at 2.92 Å) and 4 Cu (2 at 2.95 and 2 at 2.97 Å)", "Zn1": "8 Zn (4 at 2.55 and 4 at 2.59 Å) and 6 Cu (4 at 2.92 and 2 at 2.95 Å)", "Zn2": "6 Cu at 2.55 Å and 8 Zn (2 at 2.55 and 6 at 2.95 Å)", "Zn3": "6 Cu (2 at 2.51, 2 at 2.54 and 2 at 2.56 Å) and 7 Zn (2 at 2.59, 1 at 2.82 and 4 at 2.95 Å)"}, "lowest_mixture_of_other_formulas": [{"formula": "Cu5Zn8", "space_group": "I-43m", "share_of_atoms": 0.833, "formation_energy_eV_per_atom": -0.126, "structure_is_from": "the Materials Project"}, {"formula": "Cu17Zn35", "space_group": "P1", "share_of_atoms": 0.167, "formation_energy_eV_per_atom": -0.115, "structure_is_from": "the Materials Project"}], "energy_above_that_mixture_meV_per_atom": 43}, "structure": {"cell": {"a": 5.89, "b": 8.331, "c": 4.164}, "sites": [["Cu", "2a", 0, 0, 0], ["Cu", "4j", 0, 0.2534, 0.5], ["Zn", "2b", 0.5, 0, 0], ["Zn", "4e", 0.25, 0.25, 0], ["Zn", "4h", 0.2393, 0, 0.5]], "relaxed_in": "r²SCAN", "before_relaxation": {"source": "a calculated one from the Alexandria database", "space_group": "Cmmm", "cell": {"a": 6.406, "b": 8.256, "c": 4.064}, "sites": [["Cu", "2a", 0, 0, 0], ["Cu", "4j", 0, 0.2539, 0.5], ["Zn", "2b", 0.5, 0, 0], ["Zn", "4e", 0.25, 0.25, 0], ["Zn", "4h", 0.2387, 0, 0.5]]}}, "notes_on_the_results": {"notes": ["Another structure of this formula, one from Alexandria in space group P4/mmm, lies 2 meV per atom below the crystal, which counts as a tie, and has nearly the same volume.", "No lower state came from starting with parallel spins."]}, "run_times": {"relaxation_and_ground_state": ["The learned potential PET-MAD, first guess at the structure, which DFT may not use (8 atoms): 10 s on 4 vCPUs (Intel Xeon).", "r²SCAN single point, 5 runs (8 atoms): from 7 s (288 k-points, light settings) to 21 s (288 k-points, spin-polarised, light settings) on 4 vCPUs (Intel Xeon), summing to 68 s.", "r²SCAN relaxation (8 atoms, 420 k-points, 7 steps): 6 s on 16 vCPUs (AMD EPYC).", "r²SCAN single point with band energies (8 atoms, 420 k-points, bands at 346 k-points): 17 s on 16 vCPUs (Intel Xeon).", "Together these used 11 vCPU-minutes."]}}